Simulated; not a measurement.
{"material": "CuAu(101) on NiGe(111) (MnP structure)", "family": "metal films on silicides and a germanide", "design": {"metal": "CuAu(101)", "substrate": "NiGe(111)"}, "interface": "CuAu(101) on NiGe(111) (MnP structure)", "metal_structure": "L1₀", "model": "A clean film on a clean face, at 0 K. It is strained to a common cell with at least six of its atoms to a layer, and never to a smaller one or a multiple of that, even where the two lattices match, so it usually meets the face at many different sites. The work of adhesion is the work to part them, or twice the metal's surface energy if that is less. The contact angle follows from it by the Young–Dupré equation.", "method": "r²SCAN+rVV10 with PAW at 450 eV, in the DFT code. The learned potential PET-MAD searched for the face's reconstruction and the film's placing, and DFT relaxed the lowest that it found, with the ceramic's lower half held and the film's outer layers rigid. There is no dipole correction. Each material's crystal and surface energy, and an insulator's band edges, were calculated once beforehand, and aren't among this design's timed runs.", "check_against_measurements": {"summary": "No measurement of wetting was found for these crystals, so the values are unchecked. On insulating oxides and halides, the same method's changes were 0.73 J/m² off, against 0.84 for predicting none.", "properties": {}}, "known_limit": "The work to part is the strained film's, while the metal's surface energy is the unstrained one. The contact angle, the cap on the work of adhesion and any interface energy therefore mix the two, and may be biased where the strain changes the film's area by over 5%, as it does in this cell. The size of that bias wasn't calculated.", "warnings": ["To fit the cell, the film is strained by over 7% in one direction, far more than a thick film would hold. The work to part is that strained film's, while the metal's surface energy, which sets the contact angle and caps the work of adhesion, is the unstrained one.", "The film is perfectly ordered, and none of its elements is let gather at a face. Its contact angle is only formal."], "work_of_adhesion_J_per_m2": 2.36, "work_to_part_J_per_m2": 2.36, "work_to_part_before_sides_relax_J_per_m2": 2.58, "work_to_part_by_PET_MAD_J_per_m2": 1.82, "given_back_as_sides_relax_J_per_m2": {"film": 0.09, "ceramic": 0.13}, "contact_angle_degrees": 48, "metal_surface_energy_J_per_m2": 1.41, "ceramic_surface_energy_mean_of_both_faces_J_per_m2": 1.65, "first_layer_above_highest_ceramic_atom_angstrom": 1.9, "first_layer_to_nearest_ceramic_atom": {"Au–Ge": {"least_angstrom": 2.5, "mean_angstrom": 2.55, "film_atoms": 6, "film_atoms_near_the_least": 6, "near_means_within_angstrom": 0.35}, "Au–Ni": {"least_angstrom": 2.93, "mean_angstrom": 3.01, "film_atoms": 6, "film_atoms_near_the_least": 6, "near_means_within_angstrom": 0.35}, "Cu–Ge": {"least_angstrom": 2.44, "mean_angstrom": 2.57, "film_atoms": 6, "film_atoms_near_the_least": 6, "near_means_within_angstrom": 0.35}, "Cu–Ni": {"least_angstrom": 2.58, "mean_angstrom": 3.03, "film_atoms": 6, "film_atoms_near_the_least": 3, "near_means_within_angstrom": 0.35}}, "in_the_top_angstrom_of_a_cell_of_the_bare_face": "3 Ge", "area_angstrom2": 81.6, "film_principal_strains": [0.0861, -0.0299], "angle_as_laid_between_film_shortest_in_plane_bond_and_face_shortest_repeat_degrees": 38.3, "k_mesh": [3, 3, 1], "crystals": ["NiGe is indexed in Pnma, with a = 5.301 Å, b = 3.433 Å, c = 5.782 Å, as DFT relaxed it. It started from the Crystallography Open Database's entry 9008935, which PET-MAD relaxed first.", "CuAu is indexed in P4/mmm, with a = 2.845 Å, c = 3.533 Å, as DFT relaxed it. It started from the Crystallography Open Database's entry 9004223, which PET-MAD relaxed first."], "structure_relaxed_by_PET_MAD": {"cell_angstrom": [[4.449, 6.46, 0.0], [-8.182, 6.46, 0.0], [0.0, 0.0, 28.421]], "elements": ["Ge", "Ge", "Ni", "Ni", "Ge", "Ge", "Ge", "Ge", "Ni", "Ni", "Ge", "Ge", "Ni", "Ni", "Ni", "Ni", "Ge", "Ge", "Ni", "Ni", "Ge", "Ge", "Ge", "Ge", "Ni", "Ni", "Ge", "Ge", "Ni", "Ni", "Ni", "Ni", "Ge", "Ge", "Ni", "Ni", "Ge", "Ge", "Ge", "Ge", "Ni", "Ni", "Ge", "Ge", "Ni", "Ni", "Ni", "Ni", "Ge", "Ge", "Ni", "Ni", "Ge", "Ge", "Ge", "Ge", "Ni", "Ni", "Ge", "Ge", "Ni", "Ni", "Ni", "Ni", "Cu", "Cu", "Cu", "Cu", "Cu", "Cu", "Au", "Au", "Au", "Au", "Au", "Au", "Cu", "Cu", "Cu", "Cu", "Cu", "Cu", "Au", "Au", "Au", "Au", "Au", "Au", "Cu", "Cu", "Cu", "Cu", "Cu", "Cu", "Au", "Au", "Au", "Au", "Au", "Au", "Cu", "Cu", "Cu", "Cu", "Cu", "Cu", "Au", "Au", "Au", "Au", "Au", "Au"], "positions_angstrom": [[0.499, 2.986, 5.5], [-1.367, 9.446, 5.5], [-1.172, 4.635, 5.874], [-3.039, 11.095, 5.874], [0.329, 6.414, 5.765], [-5.986, 6.414, 5.765], [2.953, 5.435, 5.924], [-3.363, 5.435, 5.924], [-0.063, 0.759, 6.163], [-1.93, 7.219, 6.163], [-3.851, 8.741, 6.201], [-1.985, 2.28, 6.201], [-6.076, 8.438, 6.999], [0.239, 8.438, 6.999], [1.155, 4.58, 7.229], [-5.161, 4.58, 7.229], [-1.139, 4.244, 8.124], [-3.005, 10.704, 8.124], [3.351, 5.814, 8.326], [-2.964, 5.814, 8.326], [0.335, 1.18, 8.425], [-1.531, 7.64, 8.425], [-5.253, 6.604, 8.519], [1.062, 6.604, 8.519], [-3.834, 8.442, 8.674], [-1.968, 1.981, 8.674], [-5.641, 9.999, 8.74], [-3.775, 3.539, 8.74], [0.274, 3.192, 9.642], [-1.592, 9.653, 9.642], [-0.708, 5.805, 9.914], [-7.023, 5.805, 9.914], [3.352, 5.463, 10.657], [-2.916, 5.424, 10.68], [-4.781, 6.89, 10.771], [1.512, 6.899, 10.797], [-3.452, 8.834, 10.932], [-1.501, 2.317, 10.986], [-6.898, 7.775, 11.48], [-0.603, 7.805, 11.385], [-5.716, 9.734, 11.079], [-3.792, 3.238, 11.073], [0.408, 4.596, 11.597], [-5.813, 4.644, 11.545], [-3.636, 10.742, 12.272], [-1.866, 4.18, 12.447], [-2.57, 7.138, 12.294], [-0.664, 0.573, 12.39], [-5.328, 6.484, 14.434], [0.849, 6.499, 14.282], [-7.146, 7.983, 14.06], [-0.846, 8.062, 13.911], [-5.789, 9.893, 14.226], [-3.893, 3.462, 13.911], [-1.091, 2.352, 14.211], [-2.993, 8.92, 13.887], [0.157, 4.272, 14.029], [-1.647, 10.761, 13.945], [-1.845, 5.847, 14.186], [-3.644, 12.121, 14.2], [2.222, 5.297, 12.846], [-4.064, 5.447, 12.847], [-4.884, 8.177, 12.881], [-2.87, 1.7, 12.919], [-9.003, 13.526, 16.293], [-4.649, 10.629, 16.265], [-3.483, 6.236, 16.245], [-6.48, 14.664, 15.998], [-7.627, 9.42, 16.249], [-2.151, 11.694, 16.32], [-2.709, 8.872, 16.419], [-6.874, 11.958, 16.544], [-5.543, 7.887, 16.525], [-0.07, 10.078, 16.392], [-9.838, 10.789, 16.359], [-4.173, 13.376, 16.393], [-1.298, 9.282, 18.6], [-5.378, 12.524, 18.594], [-4.106, 8.235, 18.613], [-6.721, 16.815, 18.57], [-8.32, 11.351, 18.584], [-2.612, 13.622, 18.578], [-2.119, 6.541, 18.537], [-6.188, 9.828, 18.507], [-0.539, 12.007, 18.499], [-7.478, 14.094, 18.484], [-4.682, 15.205, 18.471], [-3.337, 10.886, 18.55], [-8.76, 13.274, 20.705], [-4.669, 10.044, 20.705], [-3.425, 5.737, 20.705], [-5.914, 14.351, 20.705], [-7.516, 8.967, 20.705], [-1.822, 11.12, 20.705], [-2.624, 8.429, 20.705], [-6.715, 11.659, 20.705], [-5.47, 7.352, 20.705], [-7.959, 15.966, 20.705], [-9.561, 10.582, 20.705], [-3.868, 12.736, 20.705], [-1.068, 8.508, 22.921], [-5.159, 11.738, 22.921], [-3.914, 7.432, 22.921], [-6.403, 16.045, 22.921], [-8.005, 10.662, 22.921], [-2.312, 12.815, 22.921], [-10.051, 12.277, 22.921], [-5.96, 9.046, 22.921], [-0.267, 11.2, 22.921], [-7.204, 13.353, 22.921], [-4.358, 14.43, 22.921], [-3.113, 10.123, 22.921]]}, "structure_relaxed_by_DFT": {"cell_angstrom": [[4.449, 6.46, 0.0], [-8.182, 6.46, 0.0], [0.0, 0.0, 28.421]], "elements": ["Ge", "Ge", "Ni", "Ni", "Ge", "Ge", "Ge", "Ge", "Ni", "Ni", "Ge", "Ge", "Ni", "Ni", "Ni", "Ni", "Ge", "Ge", "Ni", "Ni", "Ge", "Ge", "Ge", "Ge", "Ni", "Ni", "Ge", "Ge", "Ni", "Ni", "Ni", "Ni", "Ge", "Ge", "Ni", "Ni", "Ge", "Ge", "Ge", "Ge", "Ni", "Ni", "Ge", "Ge", "Ni", "Ni", "Ni", "Ni", "Ge", "Ge", "Ni", "Ni", "Ge", "Ge", "Ge", "Ge", "Ni", "Ni", "Ge", "Ge", "Ni", "Ni", "Ni", "Ni", "Cu", "Cu", "Cu", "Cu", "Cu", "Cu", "Au", "Au", "Au", "Au", "Au", "Au", "Cu", "Cu", "Cu", "Cu", "Cu", "Cu", "Au", "Au", "Au", "Au", "Au", "Au", "Cu", "Cu", "Cu", "Cu", "Cu", "Cu", "Au", "Au", "Au", "Au", "Au", "Au", "Cu", "Cu", "Cu", "Cu", "Cu", "Cu", "Au", "Au", "Au", "Au", "Au", "Au"], "positions_angstrom": [[0.499, 2.986, 5.5], [-1.367, 9.446, 5.5], [-1.172, 4.635, 5.874], [-3.039, 11.095, 5.874], [0.329, 6.414, 5.765], [-5.986, 6.414, 5.765], [2.953, 5.435, 5.924], [-3.363, 5.435, 5.924], [-0.063, 0.759, 6.163], [-1.93, 7.219, 6.163], [-3.851, 8.741, 6.201], [-1.985, 2.28, 6.201], [-6.076, 8.438, 6.999], [0.239, 8.438, 6.999], [1.155, 4.58, 7.229], [-5.161, 4.58, 7.229], [-1.139, 4.244, 8.124], [-3.005, 10.704, 8.124], [3.351, 5.814, 8.326], [-2.964, 5.814, 8.326], [0.335, 1.18, 8.425], [-1.531, 7.64, 8.425], [-5.253, 6.604, 8.519], [1.062, 6.604, 8.519], [-3.834, 8.442, 8.674], [-1.968, 1.981, 8.674], [-5.641, 9.999, 8.74], [-3.775, 3.539, 8.74], [0.274, 3.192, 9.642], [-1.592, 9.653, 9.642], [-0.708, 5.805, 9.914], [-7.023, 5.805, 9.914], [3.349, 5.453, 10.652], [-2.918, 5.402, 10.67], [-4.764, 6.874, 10.762], [1.519, 6.902, 10.784], [-3.443, 8.823, 10.934], [-1.49, 2.3, 10.99], [-6.908, 7.778, 11.451], [-0.614, 7.792, 11.379], [-5.726, 9.742, 11.085], [-3.8, 3.225, 11.086], [0.379, 4.584, 11.589], [-5.842, 4.632, 11.542], [-3.681, 10.717, 12.3], [-1.868, 4.167, 12.439], [-2.578, 7.104, 12.284], [-0.649, 0.539, 12.388], [-5.322, 6.487, 14.397], [0.834, 6.51, 14.278], [-7.129, 8.003, 14.02], [-0.871, 8.055, 13.885], [-5.747, 9.917, 14.16], [-3.885, 3.429, 13.873], [-1.084, 2.35, 14.181], [-3.003, 8.911, 13.856], [0.171, 4.272, 13.996], [-1.631, 10.735, 13.93], [-1.847, 5.828, 14.174], [-3.583, 12.132, 14.188], [2.175, 5.313, 12.793], [-4.081, 5.408, 12.814], [-4.887, 8.176, 12.833], [-2.862, 1.678, 12.897], [-8.948, 13.529, 16.268], [-4.616, 10.609, 16.208], [-3.495, 6.22, 16.188], [-6.394, 14.669, 16.058], [-7.617, 9.415, 16.176], [-2.12, 11.674, 16.293], [-2.683, 8.852, 16.381], [-6.835, 11.954, 16.501], [-5.536, 7.895, 16.474], [-0.042, 10.045, 16.346], [-9.81, 10.819, 16.331], [-4.139, 13.356, 16.361], [-1.31, 9.342, 18.542], [-5.387, 12.59, 18.541], [-4.119, 8.301, 18.547], [-6.727, 16.868, 18.508], [-8.326, 11.421, 18.518], [-2.617, 13.67, 18.514], [-2.147, 6.585, 18.454], [-6.205, 9.869, 18.418], [-0.552, 12.041, 18.416], [-7.499, 14.128, 18.428], [-4.686, 15.253, 18.382], [-3.358, 10.927, 18.474], [-8.754, 13.26, 20.603], [-4.663, 10.03, 20.603], [-3.418, 5.723, 20.603], [-5.907, 14.337, 20.603], [-7.509, 8.953, 20.603], [-1.816, 11.107, 20.603], [-2.617, 8.415, 20.603], [-6.708, 11.645, 20.603], [-5.464, 7.338, 20.603], [-7.952, 15.952, 20.603], [-9.555, 10.568, 20.603], [-3.861, 12.722, 20.603], [-1.061, 8.494, 22.819], [-5.152, 11.725, 22.819], [-3.908, 7.418, 22.819], [-6.396, 16.031, 22.819], [-7.999, 10.648, 22.819], [-2.306, 12.801, 22.819], [-10.044, 12.263, 22.819], [-5.953, 9.033, 22.819], [-0.26, 11.186, 22.819], [-7.198, 13.34, 22.819], [-4.351, 14.416, 22.819], [-3.107, 10.11, 22.819]]}, "run_times": ["search of a film's placings with PET-MAD (112 atoms): 148 s on 16 vCPUs (AMD EPYC).", "r²SCAN+rVV10 relaxation of a slab, 5 runs (48 to 112 atoms): 54 to 575 s each on 16 vCPUs (AMD EPYC, Intel Xeon)."]}